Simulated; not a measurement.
{"formula": "NbF5", "space_group": "C2/m", "property": "relaxed structure and ground state", "method": {"name": "r²SCAN+rVV10", "program": "dft", "in_general": "The crystal is relaxed with density functional theory in a plane-wave PAW code, using r²SCAN+rVV10, with spin. That is r²SCAN, a meta-GGA functional, with the nonlocal rVV10 term for dispersion forces. DFT starts from a learned potential's guess (PET-MAD or PET-OMat) where that lies near the starting structure, and from the starting structure too where the guess goes far. A few collinear magnetic orders are tried wherever a moment survives, and the relaxation keeps the starting symmetry unless such an order lowers it. All this is at 0 K, for perfectly ordered crystals, without zero-point energy, spin–orbit coupling or a Hubbard U."}, "structure": {"cell": {"a": 9.361, "b": 14.164, "c": 4.869, "beta": 98.75}, "sites": [["Nb", "4g", 0, 0.2061, 0], ["Nb", "4i", 0.2633, 0, 0.7387], ["F", "4i", 0.1273, 0, 0.4196], ["F", "4i", 0.3497, 0, 0.1117], ["F", "8j", 0.1138, 0.1873, 0.3436], ["F", "8j", 0.1218, 0.2911, 0.8718], ["F", "8j", 0.1237, 0.0966, 0.8788], ["F", "8j", 0.1277, 0.4017, 0.3585]], "relaxed_in": "r²SCAN+rVV10", "starting_structure": "a calculated one from the Materials Project", "before_relaxation": {"space_group": "C2/m", "cell": {"a": 9.51, "b": 14.378, "c": 4.941, "beta": 98.57}, "sites": [["Nb", "4g", 0, 0.2051, 0], ["Nb", "4i", 0.2626, 0, 0.7419], ["F", "4i", 0.1276, 0, 0.4227], ["F", "4i", 0.3468, 0, 0.1153], ["F", "8j", 0.1129, 0.1861, 0.3434], ["F", "8j", 0.122, 0.2904, 0.873], ["F", "8j", 0.1235, 0.0963, 0.8799], ["F", "8j", 0.1273, 0.4021, 0.3538]]}}, "values": {"volume_Å3_per_atom": 13.29, "density_g_per_cm3": 3.91, "formation_energy_eV_per_atom": -3.36, "cohesive_energy_eV_per_atom": 5.23, "band_gap_eV": 5.52, "least_direct_gap_eV": 5.54, "magnetic_order": "none"}, "notes_on_the_results": {"notes": ["Relaxed NbF₅: space group C2/m, 24 atoms in the primitive cell, 13.29 Å³ per atom, 3.91 g/cm³", "Neighbours: Nb1 and Nb2 have 6 F at 1.83 to 2.08 Å [NbF₆ octahedron, uneven bonds, angles 82 to 99°]. F1, F2, F3, F4 and F6 have 1 Nb at 1.83 to 1.87 Å. F5 has 2 Nb at 2.07 and 2.08 Å (173° apart).", "The strongest bonds, judged by their lengths, form separate Nb₄F₂₀ groups, and the shortest contact between those is F–F at 2.62 Å.", "Formation energy: −3.360 eV per atom, from bcc Nb (space group Im-3m) and F₂ molecules.", "Cohesive energy: 5.23 eV per atom, from free atoms. The elements' own are Nb 6.77, F 0.89. The calculated values leave out spin–orbit coupling, which lowers the cohesive energy of this crystal by 0.02 eV per atom, to 5.21. That estimate has only the changes in the elements' own cohesive energies.", "Magnetism: no moments survive from a start with parallel spins.", "Band gap (r²SCAN+rVV10): 5.52 eV, indirect, from the zone-boundary point k = (0, 1, 0.5) to the zone-boundary point k = (0, 1, 0). The least direct gap is 5.54 eV, at a point near k = (0.14, 1, 0.21). Here k is in the reciprocal axes of the conventional cell."]}, "run_times": {"this_calculation": ["r²SCAN+rVV10 single point (24 atoms, 36 k-points, spin-polarised): 10 s on 16 vCPUs (AMD EPYC).", "r²SCAN+rVV10 relaxation, 2 runs (24 atoms): 8 s (36 k-points, 8 steps) and 13 s (128 k-points, 2 steps) on 16 vCPUs.", "r²SCAN+rVV10 single point with band energies, 3 runs (24 atoms, 36 k-points): from 5 s (bands at 68 k-points) to 13 s (bands at 90 k-points) on 16 vCPUs, summing to 26 s.", "Together these used 15 vCPU-minutes."]}}